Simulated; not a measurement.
{"conductor": "Al3Sc (L12)", "boundary": "Σ11 (113)[1-10] symmetric tilt boundary", "disorientation_deg": 50.5, "guest": "Mg in place of Al", "series": ["The resistance that guests add to the Σ11 (113)[1-10] symmetric tilt boundary of Al3Sc (L12)", "The resistance that Mg adds to conductors' grain boundaries"], "method": "Landauer transmission at zero bias between two semi-infinite perfect crystals, from plane-wave PAW DFT in our DFT code, in r²SCAN, PBEsol and LAK (the meta-GGA of Lebeda, Aschebrock and Kümmel), all on one structure. The junction's potential comes from a slab of 156 atoms, with about 15 Å or more of each crystal, k-points that span 38 Å or more, a Gaussian smearing of 0.1 eV and no search for lower electronic states. Each crystal's potential comes from a bulk run of its own. The plane waves fade out smoothly around 330 eV in r²SCAN, 300 eV in PBEsol and 570 eV in LAK. The conductance per area, G, is averaged over the electrons' energies at 300 K, with the atoms at rest, and is summed over 756 inequivalent k-points in r²SCAN, which the program refined. With G₁ and G₂ the perfect crystals' ballistic conductances, the specific resistance is 1/G − (1/G₁ + 1/G₂)/2, a formula that takes the arriving electrons' directions to be randomised. 1 fΩ m² is 10⁻¹⁵ Ω m². Those sizes and methods are of the cell with 1.81 guests per nm². The clean boundary has the same cutoffs, in its own repeat.", "structure_found_by": "The clean boundary is flat, ordered and at 0 K. 1,468 trials on interatomic potentials, ranked by the learned potential PET-MAD, proposed its forms, at the crystal's own composition. r²SCAN relaxed the best in a periodic bicrystal, whose boundaries are about 14 Å apart, and this is the lowest that ended soundly, or the simplest that ties with it. It was then set between two perfect crystals at r²SCAN's lattice, which were held at the offset of that bicrystal's grains, and r²SCAN relaxed the 19 Å between them again, in a slab with about 7 Å or more of each. At 0.9 guests per nm², a learned potential proposed the guest's sites, r²SCAN relaxed 7 of them, and the lowest sound one was taken. Each denser cell starts from that site in a smaller repeat, with no new search, so it needn't be the lowest form at its coverage, and whether it would form wasn't calculated. Every cell was relaxed as a bicrystal with guests at one of its two boundaries, whose grains could part and slide, and then between perfect crystals as the clean one was. The guests are an ordered array, and not a random one. The dilute guest had no moment over 0.1 μB, so no cell has spin.", "tests": "On 15 ordered grain boundaries in 11 conductors, 25 Å of each crystal in the slab changed the resistance by at most 0.5%. Relaxing a region about 10 Å thicker around each of those boundaries changed its resistance by at most 2%. As a second code, SIESTA with TBtrans repeated 200 of our smaller ordered boundaries in PBEsol, on the same structures and by the same formula. Of those, 95 had a guest, and 183 were drawn at random. It gave no result on 2 more. Our DFT code's whole resistance differed from SIESTA's by a median 1.3%, and by at most 20%. In seven null tests, in which the guest was the host's own atom in a shaken supercell, the resistance came within 1.5% of the clean boundary's, and our margin for a real change is twice that. Without the refined run, what the guests add in the main method moved by a median 0.2% of the clean boundary's resistance, and by at most 3%, in 51 cells of 19 cases. A null test at copper's coherent twin was then 3.6% off, so without that run the margin is 7% at a boundary that reflects under a tenth.", "lab_check": "We found no usable measurement of what a known amount of an impurity adds to a boundary's resistance. On elemental metals' clean boundaries this method missed its lab check, as in earlier studies, since real polycrystals resisted up to several times as much.", "the_dilute_site": {"about": "In r²SCAN, PBEsol and RPBE, on r²SCAN's structures, scaled to each method's lattice, at a fixed length and at 0 K. A negative energy favours the boundary over the guest's lowest such site in the bulk. In 20 tests, twice the area moved such an energy by about 0.04 eV on average (3 to 6% of the mean size), and by 0.2 eV at most. The lab check above isn't of these energies.", "sort": "in place of Al", "distance_from_the_boundary's_plane_A": 0.0, "segregation_energy_eV": {"r²SCAN": -0.16, "PBEsol": -0.14, "RPBE": -0.13}}, "by_coverage": [{"guests_per_nm2": 0.9, "guests'_spacing_along_their_rows_and_between_those_A": [10.0, 11.1], "doubts": ["Some of these results are doubtful; see the notes after them."], "results": {"r²SCAN": {"specific_resistance_fOhm_m2": 1.71, "conductance_per_fOhm_m2": 0.289, "perfect_crystal's_ballistic_conductance_per_fOhm_m2": 0.572, "percent_of_channels_reflected": 49.5, "program's_estimate_of_the_k_sum's_error_in_the_conductance_percent": 0.7}, "PBEsol": {"specific_resistance_fOhm_m2": 1.7, "conductance_per_fOhm_m2": 0.2911, "perfect_crystal's_ballistic_conductance_per_fOhm_m2": 0.575, "percent_of_channels_reflected": 49.4, "program's_estimate_of_the_k_sum's_error_in_the_conductance_percent": 0.7}, "LAK": {"specific_resistance_fOhm_m2": 1.75, "conductance_per_fOhm_m2": 0.286, "perfect_crystal's_ballistic_conductance_per_fOhm_m2": 0.571, "percent_of_channels_reflected": 49.9, "program's_estimate_of_the_k_sum's_error_in_the_conductance_percent": 0.8}}, "clean_boundary's_specific_resistance_fOhm_m2": {"r²SCAN": 1.74, "PBEsol": 1.71, "LAK": 1.78}, "added_resistance_fOhm_m2": {"r²SCAN": -0.02, "PBEsol": -0.02, "LAK": -0.03}, "added_as_percent_of_the_clean": {"r²SCAN": -1, "PBEsol": -1, "LAK": -2}, "agreement": "The change is within our margin of 3% in every method.", "in_r²SCAN": {"guest's_neighbours_within_1.25_times_its_shortest_bonds_A": {"Al": [2.93, 2.93, 2.93, 2.93, 2.99, 2.99, 2.99, 2.99], "Sc": [2.94, 2.94, 3.12, 3.12]}, "widening_over_the_clean_boundary_A": 0.02, "grains'_slide_from_the_start_A": 0.0, "largest_change_in_a_distance_under_3.5_A_from_the_start_A": 0.01, "guest's_Bader_charge_e": 1.32}, "notes_on_the_results": {"doubts": ["In r²SCAN and PBEsol and LAK this cell or the clean one lacks the second, refined self-consistent run, so their difference is less sure."]}}, {"guests_per_nm2": 1.81, "guests'_spacing_along_their_rows_and_between_those_A": [5.8, 9.6], "doubts": ["Some of these results are doubtful; see the notes after them."], "results": {"r²SCAN": {"specific_resistance_fOhm_m2": 1.65, "conductance_per_fOhm_m2": 0.294, "perfect_crystal's_ballistic_conductance_per_fOhm_m2": 0.572, "percent_of_channels_reflected": 48.6, "program's_estimate_of_the_k_sum's_error_in_the_conductance_percent": 0.6}, "PBEsol": {"specific_resistance_fOhm_m2": 1.65, "conductance_per_fOhm_m2": 0.2953, "perfect_crystal's_ballistic_conductance_per_fOhm_m2": 0.575, "percent_of_channels_reflected": 48.6, "program's_estimate_of_the_k_sum's_error_in_the_conductance_percent": 0.6}, "LAK": {"specific_resistance_fOhm_m2": 1.68, "conductance_per_fOhm_m2": 0.2915, "perfect_crystal's_ballistic_conductance_per_fOhm_m2": 0.571, "percent_of_channels_reflected": 48.9, "program's_estimate_of_the_k_sum's_error_in_the_conductance_percent": 0.6}}, "clean_boundary's_specific_resistance_fOhm_m2": {"r²SCAN": 1.74, "PBEsol": 1.71, "LAK": 1.78}, "added_resistance_fOhm_m2": {"r²SCAN": -0.08, "PBEsol": -0.07, "LAK": -0.1}, "added_as_percent_of_the_clean": {"r²SCAN": -5, "PBEsol": -4, "LAK": -5}, "agreement": "All 3 methods with a value have it lower the resistance, by 4% to 5%.", "in_r²SCAN": {"guest's_neighbours_within_1.25_times_its_shortest_bonds_A": {"Sc": [2.89, 2.89, 3.12, 3.12], "Al": [2.93, 2.93, 2.93, 2.93, 2.99, 2.99, 2.99, 2.99]}, "widening_over_the_clean_boundary_A": 0.03, "grains'_slide_from_the_start_A": 0.0, "largest_change_in_a_distance_under_3.5_A_from_the_start_A": 0.04, "guest's_Bader_charge_e": 1.3}, "notes_on_the_results": {"doubts": ["In r²SCAN and PBEsol and LAK this cell or the clean one lacks the second, refined self-consistent run, so their difference is less sure."]}}], "the_boundary": {"about": "In r²SCAN, for the clean boundary in the periodic bicrystal. A bond joins unlike atoms within 3.61 Å. An atom is disturbed if its neighbours lie, as a root mean square, over a tenth of the shortest bond from their places in either grain.", "lattice_constants_A": [4.087, 4.087, 4.087], "energy_J_m2": 0.538, "excess_volume_A3_per_A2": 0.29, "repeat's_area_A2": 55.4, "the_boundary's_plane_is": "a mirror", "disturbed_atoms_per_nm2": 21.7, "net_bonds_missing_per_nm2": 7.2, "shortest_distances_A": {"bicrystal": {"Al–Al": 2.71, "Al–Sc": 2.82, "Sc–Sc": 2.94}, "bulk": {"Al–Al": 2.89, "Al–Sc": 2.89, "Sc–Sc": 4.09}}}, "structure_at_1.81_guests_per_nm2": {"guest's_place_among_the_atoms_between_counted_from_0": 31, "repeat_in_the_plane_A": [[5.7793, 0.0, 0.0], [2.8897, 9.584, 0.0]], "lower_crystal": {"fills_the_heights_below_A": 4.456, "vectors_A": [[5.7793, 0.0, 0.0], [2.8897, 9.584, 0.0], [2.8897, 2.6138, 1.2322]], "atoms_A": [["Sc", 4.336, 5.664, 5.072], ["Al", 2.891, 6.1, 7.536], ["Al", 5.781, 6.1, 7.536], ["Al", 4.336, 8.278, 6.304]]}, "atoms_between_A": [["Al", 2.891, 0.865, 5.074], ["Al", 5.782, 0.865, 5.074], ["Al", 7.226, 5.66, 5.083], ["Sc", 4.336, 5.657, 5.079], ["Al", 5.783, 3.481, 6.312], ["Al", 2.89, 3.481, 6.312], ["Al", 4.336, 8.268, 6.308], ["Sc", 7.226, 8.27, 6.309], ["Al", 4.336, 1.3, 7.534], ["Sc", 1.447, 1.295, 7.537], ["Al", 2.893, 6.091, 7.549], ["Al", 5.78, 6.091, 7.549], ["Al", 5.781, 8.698, 8.777], ["Al", 2.891, 8.698, 8.777], ["Al", 1.447, 3.909, 8.799], ["Sc", 4.336, 3.915, 8.797], ["Al", 5.784, 1.731, 9.989], ["Al", 2.889, 1.731, 9.989], ["Sc", 7.226, 6.528, 10.007], ["Al", 4.336, 6.521, 10.051], ["Sc", 4.336, 9.172, 11.233], ["Al", 7.226, 9.102, 11.283], ["Al", 5.795, 4.373, 11.291], ["Al", 2.878, 4.373, 11.291], ["Sc", 4.337, 2.133, 12.362], ["Al", 1.447, 2.18, 12.469], ["Al", 2.885, 7.022, 12.5], ["Al", 5.788, 7.022, 12.5], ["Al", 2.857, 0.01, 13.856], ["Al", 0.036, 0.01, 13.856], ["Sc", 1.447, 4.768, 13.856], ["Mg", 4.337, 4.873, 13.856], ["Al", 5.789, 7.022, 15.211], ["Al", 2.885, 7.022, 15.211], ["Al", 1.447, 2.18, 15.242], ["Sc", 4.336, 2.133, 15.349], ["Al", 2.878, 4.372, 16.42], ["Al", 5.795, 4.372, 16.42], ["Al", 7.226, 9.102, 16.428], ["Sc", 4.337, 9.171, 16.478], ["Al", 4.337, 6.521, 17.66], ["Sc", 7.226, 6.528, 17.704], ["Al", 5.784, 1.731, 17.722], ["Al", 2.889, 1.731, 17.722], ["Sc", 4.337, 3.915, 18.914], ["Al", 1.447, 3.909, 18.912], ["Al", 2.892, 8.698, 18.934], ["Al", 5.782, 8.698, 18.934], ["Al", 5.78, 6.09, 20.162], ["Al", 2.893, 6.09, 20.162], ["Sc", 1.447, 1.295, 20.174], ["Al", 4.337, 1.3, 20.177], ["Al", 5.783, 3.48, 21.399], ["Al", 2.89, 3.48, 21.399], ["Al", 4.337, 8.268, 21.404], ["Sc", 7.226, 8.269, 21.403], ["Al", 2.891, 0.865, 22.638], ["Al", 5.782, 0.865, 22.638], ["Al", 7.226, 5.659, 22.628], ["Sc", 4.337, 5.656, 22.632]], "upper_crystal": {"fills_the_heights_above_A": 23.256, "vectors_A": [[-5.7793, 0.0, 0.0], [-2.8897, -9.584, 0.0], [-2.8897, -2.6138, 1.2322]], "atoms_A": [["Sc", 4.337, 3.921, 18.943], ["Al", 5.782, 3.485, 21.407], ["Al", 2.892, 3.485, 21.407], ["Al", 4.337, 1.307, 20.175]]}}, "run_times": ["r²SCAN relaxation between two leads, in our DFT code (108 atoms): 16 s on one H200.", "r²SCAN relaxation of a bicrystal and its third vector, in our DFT code, 2 runs (88 to 176 atoms): 9 to 15 s each on one H100.", "r²SCAN relaxation of a bicrystal and its third vector, in our DFT code, 2 runs (88 to 176 atoms): 26 to 33 s each on 32 vCPUs (AMD EPYC, AMD EPYC 9755).", "r²SCAN relaxation between two leads, in our DFT code, 2 runs (108 to 216 atoms): 11 to 19 s each on one H100.", "r²SCAN transmission in our DFT code, 2 runs (156 to 312 atoms): 114 to 335 s each on one H100.", "PBEsol transmission in our DFT code, 2 runs (156 to 312 atoms): 103 to 290 s each on one H100.", "LAK transmission in our DFT code, 2 runs (156 to 312 atoms): 217 to 653 s each on one H100.", "r²SCAN transmission in our DFT code (156 atoms): 894 s on 32 vCPUs (Intel Xeon).", "PBEsol transmission in our DFT code (156 atoms): 1,244 s on 32 vCPUs (Intel Xeon).", "LAK transmission in our DFT code (156 atoms): 2,196 s on 32 vCPUs (AMD EPYC 9755)."]}